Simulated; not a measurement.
{"formula": "InGaO3", "space_group": "P6_3/mmc", "property": "point defect", "of": {"defect": "Cl on O's site", "site": ["O", "4f", "1/3", "2/3", 0.0875]}, "method": {"name": "HSE06 supercell at one k-point, with the atoms relaxed from where r²SCAN left them after a search in PBEsol, and corrected for its size, with r²SCAN's changes of energy in a larger supercell of 190 atoms", "program": "VASP 6.6.1, with our DFT code for the band gap and the permittivities, and pydefect 0.10.1 for the correction", "known_error": "Twenty donors' levels were 0.13 eV from measured ones on average, but the eight deeper than 0.1 eV were 0.3 off and the worst 1.2; those tests had no larger supercell and no relaxation in the hybrid."}, "notes": ["Only the nearest neighbours are listed, so longer bonds may be left out. An element's sites are numbered in the order in which the structure lists them.", "The remaining notes are on the crystal's structure and ground state.", "The gap of an oxide of Zn, Cd, In or tetravalent Sn in r²SCAN is often half the real one."], "caution": "Some of these results are doubtful; see the notes after them.", "structure": {"cell": {"a": 3.321, "c": 12.045}, "sites": [["In", "2a", 0, 0, 0], ["Ga", "2c", "1/3", "2/3", 0.25], ["O", "2b", 0, 0, 0.25], ["O", "4f", "1/3", "2/3", 0.0875]], "relaxed_in": "r²SCAN", "starting_structure": "a measured one from the Crystallography Open Database"}, "values": {"host_band_gap_eV": 3.28, "stable_charges": [1, 0], "transition_levels": [{"charges": "+1/0", "above_valence_band_eV": 3.25, "below_conduction_band_eV": 0.02, "kind": "shallow donor"}]}, "ground_state": {"method": "r²SCAN", "program": "our DFT code", "energy_above_hull_meV_per_atom": 0, "magnetic_order": "none"}, "notes_on_the_results": {"notes": ["Charges from +1 to −1 were calculated, in a supercell of 90 atoms whose images lie 10.0 Å apart. There, at one mean-value k-point, away from Γ, VASP relaxed 21 defect structures with PBEsol, and then, with r²SCAN, the best at each charge that the defect held. A relaxation stops, often at its first step in the second functional, once it is predicted to gain under 4 meV more in the first or 8 meV in the second, and that gain is counted. One that runs out of steps may have up to 50 meV left. The size correction (after Kumagai and Oba) uses a static permittivity of 9.6 to 16.1 by axis. Each of two sites of O had its own search through the charges. The numbers here are for the site O2, on which the defect costs least in r²SCAN, to within 0.05 eV, at a charge of +1.", "VASP then relaxed the perfect cell and two of the defect's structures in HSE06, on the same lattice. The perfect cell's atoms hardly moved. The valence-band top is the perfect cell's highest level, moved by r²SCAN's step from its k-point to the true top, and the gap of 3.3 eV is HSE06's by our DFT code.", "With r²SCAN, VASP also relaxed the states that are stable or nearly so in a larger supercell, of 190 atoms whose images lie 13.8 Å apart, and corrected them likewise. That changed their energies by −0.13 eV at +1. HSE06 wasn't run in that cell, and its energies at those charges are given the same changes.", "As the Fermi level rises through the gap, the defect's charge goes from +1 to 0. (+1/0) is shallow: no deeper state of its electron was found, and a hydrogen-like model with a calculated band mass of 0.23 free-electron masses binds it by roughly 0.024 eV. No negative state was found to be stable in the gap.", "Counting from the valence-band top, the study from r²SCAN's energies, in the same gap, has (+1/0) shallow, about 0.024 eV from the conduction-band bottom by a hydrogen-like model.", "At a charge of +1, it has 1 Ga at 2.29 Å, 3 In at 2.49 Å and 3 O at 2.78 Å, where O had 1 Ga at 1.96 Å, 3 In at 2.19 Å and 3 O at 2.74 Å.", "In HSE06 some of the charge is in a band at a charge of 0, so that state is left out.", "The defect's own relaxation in HSE06 gained 0.02 eV at +1.", "At a charge of −1 the extra electrons spread widely from each of the search's usual starting structures that settled in PBEsol, whose conduction band lies too low. So four distorted starting structures were relaxed again at a k-point where that band lies 1.38 eV higher. None gave a settled structure with those electrons localised in the gap. A DX centre isn't ruled out.", "The levels on the other site are only for information, and are from r²SCAN's energies in the first supercell, counted from HSE06's valence-band top. On O1 it costs 0.64 eV more in mid-gap, and has (+1/0) shallow, about 0.024 eV from the conduction-band bottom by a hydrogen-like model.", "These further numbers aren't settled. A state at a charge of 0 isn't counted, since some of the charge is in a band. If it is counted, then by HSE06's own states, at +1 and 0, (+1/0) lies 0.68 eV inside the conduction band. The energy of so spread an electron depends on the cell. At its one k-point, the perfect crystal's lowest empty level lies 0.85 eV above the conduction-band bottom, and the electron gains up to 0.13 eV by exchange with itself.", "A shallow level's depth isn't the hybrid's own, since the model takes its mass and permittivity from the study in r²SCAN. HSE06 often makes so wide a gap too narrow, by a few tenths of an eV or, in the widest, by over 2 eV, so levels may lie further from one edge or both than is given, and one just inside the true gap may be missed."]}, "run_times": {"this_property": ["Our DFT code, r²SCAN single point (10 atoms, 98 k-points): 6 s on 4 vCPUs (Intel Xeon Platinum 8259CL).", "Our DFT code, HSE06 single point with band energies (10 atoms, 98 k-points, bands at 5 k-points): 22 s on 16 vCPUs (AMD EPYC).", "Our DFT code, r²SCAN single point with band energies (10 atoms, 243 k-points, bands at 4 k-points): 4 s on 4 vCPUs (AMD EPYC 9R05).", "Our DFT code, r²SCAN DFPT Γ-point phonons, permittivity and Born charges with their ground state (10 atoms, 192 k-points, further k-points of its own for the field's response): 4 s on one H100 GPU.", "pydefect, finite-size charge corrections, 20 runs: 2 to 17 s each on 4 vCPUs (AMD EPYC), summing to 58 s.", "Its runs, timed or not, include those on the perfect crystal, and the semilocal search for the defect's structures."]}}